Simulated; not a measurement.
{"step": "Ni(CH2CHCH2)(Cp)* → Ni(CH2CHCH2)* + (Cp)*", "abbreviations": {"Cp": "cyclopentadienyl, C5H5"}, "face": "NiSi(111)", "about": "Part of a network of reactions for the thermal atomic layer deposition of NiSi on itself. The slab was cut from the crystal at rev-vdW-DF2's lattice (a = 5.156, b = 3.364, c = 5.600 Å), and is 8.2 Å thick, with its lowest 57% of atoms held and Ni and Si outermost. In rev-vdW-DF2 it had the lowest surface energy, by only 1 to 3%, of 39 endings of 9 low-index faces that aren't polar, each in its smallest cell, at chemical potentials midway between those of the film's equilibria with its two neighbouring solids. In rev-vdW-DF2's tests of this slab with Cl, CO and an adatom, a finer k-mesh than the energies' moved an energy of adsorption by up to 0.01 eV (0.8%), a wider cell (where the site was the same) by 0.009 eV (0.7%), and more held layers by 0.03 eV (2.3%), where the percentages are of those energies' mean size.", "method": "Plane-wave PAW DFT in our DFT code. rev-vdW-DF2 made the structures and vibrations, from starts that learned potentials proposed, and r²SCAN+rVV10, optB88-vdW and RPBE are single points on those structures. optB88-vdW is close kin to rev-vdW-DF2, so their agreement shows little, and RPBE has no dispersion, so it binds large fragments too weakly. A star marks what is adsorbed. Each fragment is alone in its cell on a clean face, where a film that grows is crowded and rough. Energies are electronic, with no zero-point energy unless they say so. The slab is Ni42Si48, with its lowest 51 atoms held, in a cell of 1.16 nm² by 27.5 Å, with a dipole correction. Its k-mesh is 2×2 shifted for structures and 3×3 shifted for energies, which are extrapolated from a Gaussian smearing of 0.2 eV. Each energy had a search for lower electronic states. rev-vdW-DF2's also tested for a magnet, and the other methods have spin only where it found one. Wavenumbers are with the slab held still, so by the reduced mass the stretch of a bond to one of its atoms is too low, by up to about half where that atom is much the lighter. Reactants and products are each at their lowest found, and apart, from runs that aren't among those timed here. For a metal complex that any cycle doses, a whole silane, H2, O2, O3 and N2O, that is only among the forms in which it lands from the gas. Free molecules and solids were relaxed in rev-vdW-DF2 too, in cells and meshes of their own, and each method has one cutoff for them and the slab. Atoms count as bonded within 1.22 times the sum of their covalent radii plus 0.1 Å, and hollows of different stacking aren't told apart.", "search": "The learned potential PET-MAD began 64 scans, and refined the lowest. Another learned potential climbed from 32 copies of the lowest tops. A second search began from a low pose of Ni(CH2CHCH2)(Cp)* that DFT had relaxed. DFT tried 4 of the lowest paths, and a lower one may exist. Moves between sites and conformers are taken to be faster than the step. One calculator jumped between all these structures, which is the likely cause of any warning on its trajectory's energy.", "known_errors": ["Against 15 barriers of small molecules on Ru, Rh, Ir and NiAl, derived from measurements (three are those of functionals that match molecular beams, one of them RPBE), the mean absolute error was 0.41 eV (46% of the mean size) in rev-vdW-DF2, 0.50 (55%) in r²SCAN+rVV10, 0.35 (39%) in optB88-vdW and 0.16 (18%) in RPBE. On average rev-vdW-DF2 put the 7 from the gas 0.56 eV (77%) too low, the 5 splittings on the surface 0.29 eV (31%) too low and the 3 recombinations 0.28 eV (22%) too high. In rev-vdW-DF2, 29 differences between them of over 0.2 eV (0.87 on average) were 58% off, and 86% had the right sign. So rev-vdW-DF2 missed our pass mark (0.2 eV and 25%, with differences under 50% off and 85% right in sign). RPBE met it. Trends between faces are barely tested. No measured case had a halogen, a precursor or a large ligand, or was on Mo or a silicide.", "In all 26 whole reactions that were checked against tabulated enthalpies (of metal halides, carbonyls and RuO₄), all four methods put the way from the gaseous precursor to the film too far uphill, by a mean 1.6 to 1.9 eV a molecule (47% to 57% of the mean size). Their spread doesn't show this error, and how it's shared among the steps is unknown.", "A random 162 steps were searched again on PET-MAD alone, about three times as hard and from another seed. In rev-vdW-DF2 its top was over 0.1 eV lower (about 14% of a typical barrier) in 24, and that much higher in 11. Only 10 of the lower ones were converged saddles that lead to the products, and those were at most 0.5 eV lower.", "As a test of the program alone, VASP made r²SCAN+rVV10 single points on the same structures for 1099 steps of smaller fragments without spin. Its barriers differed from our DFT code's by a mean 0.004 eV (0.6% of their mean size), and by at most 0.03."], "outcome": "The top is a saddle that was converged on DFT's forces, with a negative curvature along its mode. DFT relaxations from its two sides gave the structures before and after it. Those could stop at 0.05 eV/Å, so either may be a shelf and no true minimum. It's the highest point of a path of several stages, not all of which DFT followed. The reactants are still whole on both sides of this saddle, so it only changes how they're bound. A further search went on from there towards the products, and its top lies 0.68 eV lower in rev-vdW-DF2.", "top_above_the_reactants_eV": {"rev-vdW-DF2": 0.38, "r²SCAN+rVV10": 0.4, "optB88-vdW": 0.41, "RPBE": 0.43, "range": "0.05 eV, 12% of their mean size (0.03 eV without RPBE)"}, "top_above_the_free_molecule_eV": {"rev-vdW-DF2": -1.54, "r²SCAN+rVV10": -1.75, "optB88-vdW": -1.63, "RPBE": -0.14, "range": "1.61 eV, 127% of their mean size (0.21 eV without RPBE)", "signs": "agree"}, "reaction_energy_eV": {"rev-vdW-DF2": -2.33, "r²SCAN+rVV10": -2.57, "optB88-vdW": -2.19, "RPBE": -1.96, "range": "0.61 eV, 27% of their mean size (0.38 eV without RPBE)", "signs": "agree"}, "rates": {"about": "By transition-state theory, at kT/h over the highest in free energy of the top and the two sides, with no tunnelling, diffusion or count of equivalent paths. Where two fragments meet, a constant is per site, and is to be multiplied by both coverages. The adsorbate's atoms vibrate harmonically on a rigid slab, with imaginary modes and those under 50 cm⁻¹ raised to that, which understates the entropy of what is loosely bound.", "°C": [200, 300, 400], "forward": {"rev-vdW-DF2_zero_point_change_to_the_top_eV": -0.05, "rev-vdW-DF2_prefactor_over_the_top_at_300_°C_per_s": "7.9e+12", "log10_rate_constant_per_s": {"rev-vdW-DF2": [9.3, 10.0, 10.4], "r²SCAN+rVV10": [9.1, 9.8, 10.3], "optB88-vdW": [9.0, 9.7, 10.2], "RPBE": [8.7, 9.5, 10.1], "range": [0.6, 0.5, 0.3], "range_without_RPBE": [0.3, 0.3, 0.2]}}, "backward": {"rev-vdW-DF2_zero_point_change_to_the_top_eV": -0.02, "rev-vdW-DF2_prefactor_over_the_top_at_300_°C_per_s": "9.8e+13", "log10_rate_constant_per_s": {"rev-vdW-DF2": [-14.8, -9.7, -6.1], "r²SCAN+rVV10": [-17.5, -12.0, -8.1], "optB88-vdW": [-13.6, -8.7, -5.3], "RPBE": [-11.4, -6.9, -3.7], "range": [6.1, 5.1, 4.4], "range_without_RPBE": [3.9, 3.3, 2.8]}}, "from_the_gas": {"about": "Of an ideal gas that is trapped at every collision, and then either leaves or takes this step, on 15 sites a nm².", "collisions_per_site_and_s_at_10_Pa": [6300.0, 5700.0, 5300.0], "log10_chance_per_collision": {"rev-vdW-DF2": [0.0, 0.0, 0.0], "r²SCAN+rVV10": [0.0, 0.0, 0.0], "optB88-vdW": [0.0, 0.0, 0.0], "RPBE": [-4.3, -4.5, -4.5], "range": [4.3, 4.5, 4.5], "range_without_RPBE": [0.0, 0.0, 0.0]}}}, "in_rev-vdW-DF2": {"apart": {"Ni(CH2CHCH2)(Cp)*": "Ni to 1 Si; C to 1 Si", "Ni(CH2CHCH2)*": "Ni to 1 Ni and 3 Si; C to 1 Si", "(Cp)*": "C to 1 Si (×3)"}, "along_the_path": {"before": {"eV_against_the_top_on_the_structures_mesh": -0.38, "parting_Ni1–C12_Å": 2.2, "bonded": "Ni to 1 Si; C to 1 Si"}, "top": {"eV_against_the_top_on_the_structures_mesh": 0.0, "parting_Ni1–C12_Å": 2.12, "bonded": "Ni to 1 Ni and 1 Si; C to 1 Si"}, "after": {"eV_against_the_top_on_the_structures_mesh": -1.12, "parting_Ni1–C12_Å": 2.09, "bonded": "Ni to 2 Ni and 1 Si; C to 1 Si (×2)"}}, "at_the_top": {"bonds_to_the_slab_Å": {"Ni1–Si(s)": [2.31], "Ni1–Ni(s)": [2.75], "C2–Si(s)": [1.93]}, "own_bonds_Å": {"Ni1–C5": 2.17, "C2–C5": 1.51, "Ni1–C7": 2.08, "C5–C7": 1.39, "Ni1–C10": 2.23, "Ni1–C12": 2.12, "C10–C12": 1.41, "Ni1–C14": 2.2, "C12–C14": 1.44, "Ni1–C16": 2.34, "C14–C16": 1.41, "C10–C18": 1.44, "C16–C18": 1.44}, "bader_charge_e": -0.63, "bader_charges_e": {"Ni1": 0.33, "C2": -0.62, "C5": -0.07, "C7": -0.13, "C10": -0.11, "C12": -0.1, "C14": -0.09, "C16": -0.08, "C18": -0.17}, "work_function_eV": {"clean": 4.92, "with_it": 3.84}, "d_band_centre_of_the_bonded_atoms_when_clean_eV": -2.02, "largest_move_of_a_slab_atom_Å": 0.2, "wavenumbers_cm-1": "106i 52 60 82 102 142 150 171 182 197 258 284 285 386 410 551 556 558 637 671 715 763 787 809 825 863 868 882 887 909 967 983 1028 1040 1044 1092 1103 1183 1228 1244 1300 1346 1353 1372 1393 1423 1483 2888 2940 3019 3020 3030 3115 3119 3127 3140 3149", "structure_Å": "Ni1 0.00 0.00 2.05; C2 -1.22 -3.06 1.89; H3 -1.13 -4.01 2.47; H4 -2.29 -2.82 1.89; C5 -0.44 -2.03 2.67; H6 -0.92 -1.77 3.63; C7 0.93 -1.79 2.56; H8 1.49 -2.26 1.76; H9 1.52 -1.48 3.42; C10 -1.11 1.83 2.65; H11 -2.05 2.18 2.22; C12 -0.99 0.90 3.70; H13 -1.81 0.38 4.19; C14 0.40 0.82 4.05; H15 0.83 0.18 4.83; C16 1.13 1.69 3.22; H17 2.20 1.85 3.24; C18 0.19 2.38 2.37; H19 0.35 3.39 1.98; Si(s) -0.71 -0.25 -0.13; Ni(s) 1.52 0.42 -0.20; Si(s) -0.75 -3.48 0.07"}}, "run_times": ["a search for a fragment's poses with the learned potential PET-MAD (109 atoms): 1,691 s on 16 vCPUs (AMD EPYC).", "a search for a step's saddles with the learned potential PET-MAD, 3 runs (109 atoms): 2,103 to 5,462 s each on 16 vCPUs (AMD EPYC).", "rev-vdW-DF2 search for a saddle and its ends in our DFT code, with the learned potential PET-MAD choosing the steps, 3 runs (109 atoms): 908 to 11,842 s each on 16 vCPUs (AMD EPYC, Intel Xeon).", "rev-vdW-DF2 relaxation of a slab in our DFT code (90 atoms): 40 s on 16 vCPUs (AMD EPYC).", "rev-vdW-DF2 single point on a slab in our DFT code, with a search for lower electronic states, 3 runs (90 to 109 atoms): 25 to 323 s each on 16 vCPUs (AMD EPYC).", "r²SCAN+rVV10 single point on a slab in our DFT code, with a search for lower electronic states, 2 runs (90 to 109 atoms): 163 to 171 s each on 16 vCPUs (AMD EPYC).", "optB88-vdW single point on a slab in our DFT code, with a search for lower electronic states, 2 runs (90 to 109 atoms): 38 to 50 s each on 16 vCPUs (AMD EPYC).", "RPBE single point on a slab in our DFT code, with a search for lower electronic states, 2 runs (90 to 109 atoms): 40 to 45 s each on 16 vCPUs (AMD EPYC).", "searches for saddles and their ends with a learned potential, and not DFT (109 atoms): 46 s on one shared H100.", "rev-vdW-DF2 force constants of an adsorbate by finite differences in our DFT code, 4 runs (109 atoms): 383 to 518 s each on 16 vCPUs (AMD EPYC)."]}